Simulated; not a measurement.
{"formula": "Sr4ScMoO8", "space_group": "P2/m", "property": "relaxed structure and formation energy", "method": {"name": "r²SCAN+U (U = 2.7 eV on Mo)", "program": "dft", "known_error": "On oxides and halides with a U in our tests, it missed measured formation enthalpies by 0.03 eV per atom and volumes by 1% on average. Its competing phases and elements may have used any of our builds. Put on one zero, their energies agreed within 0.13 meV per atom in nine of ten, but about one magnetic run in fifty ended in another state."}, "notes": ["The hull is built from a list of measured and predicted phases of these elements, in the same method. Most of those were relaxed by a learned potential and then loosely by DFT, which in a few left the potential's cell as it was.", "The energies of the metals with a U, and of O₂, F₂ and Cl₂, each have a shift that is fitted to measured formation enthalpies.", "A label such as Sr1 counts that element's sites, in the structure's order.", "The formation energy is relative to fcc Sr (ferromagnetic in r²SCAN, unlike the real metal; the moments lower that metal by about 8 meV per Sr atom), hcp Sc (ferromagnetic in r²SCAN, unlike the real metal; the moments lower that metal by about 40 meV per Sc atom), Mo's fitted energy and O₂'s fitted energy.", "Our list of phases has no other structure of this formula, so none was compared.", "Its gap is called direct or indirect in the zone of the magnetic cell, which is twice as large as the crystal's primitive cell and folds its bands.", "The gap in r²SCAN+U may be too narrow, but a U on Mo or W can also open a gap in a crystal that is really a metal.", "r²SCAN+U can choose the wrong magnetic order, or give one to a crystal that really has none.", "A U can give moments to a compound with one d electron that really has none, as it does the metal SrVO₃, and VO₂, whose ions really pair.", "With a U, an order of the d orbitals can distort a crystal far more than it really does."], "caution": "Some of these results are doubtful; see the notes after them.", "values": {"formation_energy_eV_per_atom": -3.09, "energy_above_hull_meV_per_atom": 7, "band_gap_eV": 0.76, "gap_is_direct": false, "least_direct_gap_eV": 0.79, "density_g_per_cm3": 5.09, "volume_Å3_per_atom": 14.44, "magnetic_order": "antiferromagnetic", "kind_of_order_is_decided_in_this_method": false, "net_moment_μB_per_formula_unit": 0.0, "dimensions_of_bonding": 3, "is_polar": false, "nearest_neighbours_Å": {"Mo–O": 1.93, "Sc–O": 2.06, "Sr–O": 2.39}, "neighbours": {"Sr1": "9 O (1 at 2.39 and 8 at 2.72 to 2.84 Å)", "Sr2": "9 O at 2.46 to 2.85 Å", "Sc": "6 O (4 at 2.06 and 2 at 2.10 Å) [ScO₆ octahedron]", "Mo": "6 O (4 at 1.93 and 2 at 2.04 Å) [MoO₆ octahedron]", "O1": "1 Sc at 2.10 Å and 5 Sr (1 at 2.39 and 4 at 2.77 to 2.85 Å)", "O2": "1 Mo at 2.04 Å and 5 Sr (1 at 2.46 and 4 at 2.78 to 2.84 Å)", "O3": "1 Mo at 1.93 Å, 1 Sc at 2.06 Å (Mo–O–Sc 179°) and 4 Sr (1 at 2.72, 1 at 2.74 and 2 at 2.75 Å)"}, "shortest_distances_of_other_pairs_Å": {"Sr–Mo": 3.35, "Sr–Sc": 3.37, "Sr–Sr": 3.75, "Sc–Mo": 3.98}, "lowest_mixture_of_other_formulas": [{"formula": "Sr2ScMoO6", "space_group": "P2_1/c", "share_of_atoms": 0.714, "formation_energy_eV_per_atom": -3.117, "structure_is_from": "Alexandria"}, {"formula": "SrO", "space_group": "Fm-3m", "share_of_atoms": 0.286, "formation_energy_eV_per_atom": -3.05, "structure_is_from": "the Materials Project"}], "energy_above_that_mixture_meV_per_atom": 7}, "structure": {"cell": {"a": 5.594, "b": 5.672, "c": 6.946, "beta": 113.46}, "sites": [["Sr", "2m", 0.3542, 0, 0.7046], ["Sr", "2n", 0.1491, 0.5, 0.2939], ["Sc", "1a", 0, 0, 0], ["Mo", "1e", 0.5, 0.5, 0], ["O", "2m", 0.1695, 0, 0.3297], ["O", "2n", 0.3419, 0.5, 0.6805], ["O", "4o", 0.2574, 0.2566, 0.9963]], "relaxed_in": "r²SCAN+U (U = 2.7 eV on Mo)", "before_relaxation": {"source": "a guess, made by putting other elements into another crystal's structure, and relaxing or resizing it with learned potentials", "space_group": "Cmmm", "cell": {"a": 5.627, "b": 12.687, "c": 5.635}, "sites": [["Sr", "4i", 0, 0.3532, 0], ["Sr", "4j", 0, 0.1457, 0.5], ["Sc", "2a", 0, 0, 0], ["Mo", "2c", 0.5, 0, 0.5], ["O", "4i", 0, 0.1648, 0], ["O", "4j", 0, 0.3422, 0.5], ["O", "8o", 0.2574, 0, 0.2597]]}}, "notes_on_the_results": {"notes": ["A learned potential took the relaxation's first steps, and DFT finished it. Its relaxation looked for no distortion of lower symmetry, except any that an order of spins or orbitals brings. A separate calculation of its harmonic phonons, in the same method, gave an imaginary mode. That may mean that the crystal would distort at 0 K, but in a metal or a magnet it can also be only an error of that calculation. These values are for the structure as given.", "The crystal's structure is within 0.1 Å of space group Cmmm.", "The crystal's relaxation began in space group Cmmm with 14 atoms in the primitive cell, and didn't keep that symmetry.", "Through its 9 O, Sr1 shares faces with 5 Sr, 2 Sc and 2 Mo, edges with 4 Sr, and corners with 8 Sr and 1 Sc. Through its 9 O, Sr2 shares faces with 5 Sr, 2 Sc and 2 Mo, edges with 4 Sr, and corners with 8 Sr and 1 Mo. Through its 6 O, Sc shares faces with 8 Sr, and corners with 2 Sr and 4 Mo. Through its 6 O, Mo shares faces with 8 Sr, and corners with 2 Sr and 4 Sc.", "The magnetic order is undecided, since the lowest states are too close to rank with confidence.", "The gap depends on the order: in r²SCAN+U and on the same k-points, another state, with a net moment of 1.0 μB per formula unit, has a gap that is 0.11 eV narrower.", "Occupations of the d shells' natural orbitals, out of 1 for each spin, with U = 2.7 eV on Mo: Mo, majority 0.97, 0.40, 0.39, 0.34, 0.33 and minority 0.38 × 2, 0.31, 0.30, 0.25.", "The electrons with a U may settle in several states, and this is the lowest that a search found in this cell. The orbitals with a U have less symmetry than the starting structure, and the atoms were free to follow."]}, "run_times": {"relaxation_and_ground_state": ["The learned potential PET-MAD, first guess at the structure, which DFT may not use (14 atoms): 21 s on 4 vCPUs (AMD EPYC).", "r²SCAN+U single point, 8 runs: from 15 s (14 atoms, 120 k-points, light settings) to 24 s (28 atoms, 18 k-points, spin-polarised, light settings) on 4 vCPUs (AMD EPYC), summing to 2.8 min.", "r²SCAN+U single point, 12 runs (spin-polarised): from 11 s (14 atoms, 120 k-points, light settings) to 25 s (28 atoms, 60 k-points, light settings) on 16 vCPUs (AMD EPYC), summing to 3.6 min.", "r²SCAN+U search for the lowest filling of the orbitals, 3 runs (spin-polarised, light settings): from 26 s (28 atoms, 8 k-points) to 5.0 min (14 atoms, 3×3×3 k-mesh) on 4 vCPUs (AMD EPYC), summing to 7.7 min.", "r²SCAN+U relaxation, 6 runs (spin-polarised): from 18 s (14 atoms, 210 k-points, 2 steps) to 42 s (14 atoms, 240 k-points, 2 steps) on 16 vCPUs (AMD EPYC), summing to 3.1 min.", "r²SCAN+U single point with band energies, 2 runs (28 atoms, 120 k-points, spin-polarised): 28 s (bands at 40 k-points) and 58 s (bands at 125 k-points) on 16 vCPUs (AMD EPYC).", "Together these used 2.9 vCPU-hours."]}}